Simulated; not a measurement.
{"formula": "Li14P2O3N6", "space_group": "P-3", "property": "band gap", "method": {"name": "HSE06, without phonons or spin–orbit coupling, but for the values that name the coupling", "program": "dft"}, "notes": ["HSE06's band edges were sought on its k-mesh, at points where the ground state's bands lie at or near their edges, and where its own levels pointed to a narrower gap. So a place that symmetry doesn't fix is usually taken from those bands, and is only rough.", "Coordinates of k are in the reciprocal axes of the conventional cell."], "structure": {"cell": {"a": 5.633, "c": 7.966}, "sites": [["Li", "2c", 0, 0, 0.2503], ["Li", "6g", 0.0452, 0.3526, 0.0893], ["Li", "6g", 0.0809, 0.7035, 0.4087], ["P", "2d", "1/3", "2/3", 0.7274], ["O", "1a", 0, 0, 0], ["O", "2d", "1/3", "2/3", 0.9472], ["N", "6g", 0.0698, 0.694, 0.6748]], "relaxed_in": "r²SCAN", "starting_structure": "a calculated one from the Materials Project"}, "values": {"band_gap_eV": 5.19, "gap_type": "indirect", "valence_top_at": "near k = (0.64, −0.31, 0.45)", "conduction_bottom_at": "Γ", "least_direct_gap_eV": 5.33, "least_direct_gap_at": "M", "band_gap_with_spin_orbit_eV": 5.19}, "ground_state": {"method": "r²SCAN", "program": "dft", "energy_above_hull_meV_per_atom": 0, "band_gap_eV": 4.4, "magnetic_order": "none"}, "notes_on_the_results": {"notes": ["Spin–orbit coupling doesn't change the gap in r²SCAN on this structure, and so is taken not to change HSE06's."], "on_the_method": {"known_error": "In our tests on crystals other than halides to which it gave 4 to 6 eV, HSE06 missed 14 measured band gaps by 0.4 eV on average, nearly always too narrow, and 28 edges of absorption by as much, either way."}}, "run_times": {"this_property": ["HSE06 single point with band energies (25 atoms, 24 k-points, bands at 2 k-points): 17 s on 16 vCPUs (AMD EPYC).", "r²SCAN+SOC single point with band energies (25 atoms, 48 k-points, with a search for the band edges over many further k-points): 8 s on 16 vCPUs (AMD EPYC).", "Together these used 6.7 vCPU-minutes.", "Of these, the runs added for a study of the band edges with spin–orbit coupling (methods run: r²SCAN+SOC) used 2.1 vCPU-minutes.", "A calculation may also rest on runs that weren't added for it."]}}